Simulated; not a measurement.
{"film": "amorphous Ga–Zn oxide (Ga:Zn = 1:2)", "defect": "a proton", "series": "Protons in whole cells of amorphous In–Ga–Zn oxides, from film to film", "method": "Plane-wave PAW DFT in our DFT code, at the one k-point (¼, ¼, ¼) and at the film's own fixed lattice. r²SCAN found the structures, with the middle of a smooth cutoff at 330 eV in the searches and then at 540 eV. HSE06, DD-PBE0 and HISS are single points at those structures, at 510 eV. DD-PBE0 has 1/ε∞ = 0.302 of exact exchange, by the film's calculated ε∞, and HISS is a double range-separated hybrid. An even number of electrons was relaxed without spin, and then tested for a lower magnetic state in r²SCAN, but not in the hybrids. \"HSE06, relaxed\" has each structure converged again in HSE06. The search alone was at the k-point (½, ½, ½). A site is named by the metals about its O in the perfect film. The proton was relaxed from three starts on every O, and from more on the lower ones, with no anneal of the film. The hydride was relaxed in holes throughout the cell, and again about the lowest. A minimum or a hop wasn't kept if its atoms that move over 0.5 Å are 20 or more, and form a chain across the cell, and so join their own images. A glass can relax for good when it's disturbed. So at low or limiting minima the defect was undone and the film relaxed, and any gain of over 0.05 eV was added back there, and at each minimum that is nearer to that film than to the first. That test can miss a gain, so a low site may still owe some of its depth to one. It can also find a gain that a form hadn't taken, which puts that form too high. At −1, H was also searched throughout the cell as a hydroxyl beside two electrons that metals trap, mostly by drawing two metals together as the O between them made way. That search was at (¼, ¼, ¼), and passed over any form whose undoing left the glass itself lower. Each such form has its own correction for images. It had no hops, so how fast it arises is unknown. The table's energies are r²SCAN single points at 540 eV on the search's structures. An O's lowest minimum may also be one that the search for hops came upon, and the low sites were searched hardest. The cell's lowest were relaxed again at 540 eV. A linear fit of ours, of the hybrids' energies to interatomic distances, then picked any further minima of charge +1 that a hybrid might put under the lowest, and up to three of those were converged too. One was passed over if it lay in another relaxed film, or if its own or a neighbour's undoing showed a gain in r²SCAN, or by that fit one of over half its depth in a hybrid. No value is the fit's. A formation energy has the Fermi level at the same method's conduction edge, with the atoms at rest, counts O from ½O₂ and H from ½H₂, and has Kumagai and Oba's correction for a charge's images, as the mean over the cell's converged structures at that charge. The level is the Fermi level at which the lowest forms that were found at the two charges tie, wherever they lie in the cell. It's counted from that edge, so one in the gap is negative. Lengths, charges and harmonic wavenumbers are r²SCAN's. In, Ga and Zn count as bonded to O within 2.65, 2.35 and 2.5 Å, and to H within 2.45, 2.2 and 2.25. A bond to O is broken or made if it passes that by 0.15 Å on both sides.", "film's_making": "The film is modelled by 7 cubic, periodic and stoichiometric cells of 156 atoms, with no surface and no hydrogen of their own. A learned potential cooled each from a melt, at 30 K/ps from 1,900 to 700 K, at no pressure. Most compositions were cooled more slowly, but those like this one then tend to crystallise. 1 more of this film's cells was dropped for beginning to crystallise. r²SCAN relaxed the cells to zero pressure, though a cube keeps a shear stress of about 1 GPa, and aged them: it put a vacancy (neutral, and +2) or a proton at each O, or a hydride beside each metal atom, relaxed, undid that and relaxed again, and kept any form that was over 0.04 eV lower with no O–O or metal–metal bond. A wider search can still find lower ones. A sputtered or ALD film isn't made so, and its structure may differ.", "known_errors": "In six cells of different compositions, r²SCAN's search for the proton went on with more starts at every O and about 70% more hops, which lowered the lowest site in one, by 0.06 eV. An anneal by a learned potential, of 32 ps at up to 900 K, then led to a deeper site in two, by 0.12 and 0.18 eV (9 and 15% of the long-range barrier), or in all six, by up to 0.5, if changes that span the cell count. None of those cells was of lowered density. Some of a site's depth in a hybrid may be a gain of the film's that r²SCAN lacks. The remaining tests were of defects at single sites in such films. Forms in five compositions were relaxed again in cells eight times as large, in r²SCAN at the lower cutoff and with no new search. Some bare vacancies then gave their electrons to the band, and fell by 0.4 to 1.5 eV (30% of r²SCAN's gap or more), so the small cell can hold forms that a film wouldn't. They were all three neutral ones whose filled level lay within 0.3 eV of the conduction edge, three of 13 from there to 0.7, and seven of nine at +1 within 0.6, but none of 13 deeper forms. With electrons kept at the defect, 39 levels moved by 0.05 eV (root mean square; 4% of that gap), and 81 formation energies by 0.06, but 20 others, in which more than five atoms move over 0.5 Å, by 0.18 (15%). At the same structures, 16 r²SCAN levels differed in VASP by 0.04 eV, and 40 formation energies by 0.07 (root mean squares; 3 and 5% of the gap). From each method's conduction edge, 29 levels lay on average 0.57 eV higher in r²SCAN than in the RPA with G₀W₀'s edge, and 0.40 higher in HSE06 (19 and 14% of G₀W₀'s gap). DD-PBE0's and HISS's differed from the RPA's by 2 and 5% of it (root mean squares), though their gaps are 17% wider. Those tests were made before the hydroxyl was searched at −1. With about twice the starts its energy stayed within 0.05 eV at 17 of 24 sites, fell at six, by up to 0.3 eV (about 25% of r²SCAN's gap), and rose at one, by 0.4. A site then also starts from the whole cell's other minima, which lowered about one in eight, by a median of 0.3 eV and up to 1.2. Others may be missed by as much. In cells eight times as large, 20 forms with two electrons trapped beside one H were relaxed again too. Five of the nine whose filled level lay over r²SCAN's conduction edge or within 0.3 eV of it gave them to the band, but none of 11 deeper ones. With their electrons kept, their levels moved by 0.05 eV (root mean square; 3% of r²SCAN's gap). With the hydroxyl, 13 r²SCAN levels differed in VASP by 0.02 eV (2% of the gap), and 11 lay on average 0.57 eV over the RPA's, HSE06's 0.36 over, DD-PBE0's 0.04 under and HISS's 0.06 over (19, 12, 1 and 2% of G₀W₀'s gap). The correction for images puts its whole charge at the H, which by a model of two point charges lowers its level by about 0.02 eV.", "lab_check": "We found no measured thermodynamic level or formation energy of this defect in an amorphous film, so those and their trends with composition are unchecked. r²SCAN and HSE06 make H a shallow donor in crystalline ZnO, In₂O₃ and β-Ga₂O₃, as H or muonium is observed to be, while DD-PBE0 and HISS put its (+1/−1) level 0.3 eV under β-Ga₂O₃'s conduction edge. In dense amorphous InGaZnO₄ each method makes the lowest H⁺ stabler than the lowest H⁻ up to the conduction edge, in all eight cells, and in HSE06 no neutral atom was stable at any of 58 sites, as measured carriers and muons imply. A hydroxyl beside two trapped electrons, which was searched after that check, is stabler than the cell's lowest H⁺ at the edge in one of them in DD-PBE0 and HISS, and in none in r²SCAN or HSE06. With no bar set, H⁻'s filled level there (at the 50 or so sites where it stood out from the valence band) was on average 27% shallower in HSE06 than a measured state that grows with H but may be OH's, and 3 to 6% deeper in HISS and DD-PBE0. Five of hydrogen's harmonic wavenumbers in crystalline ZnO and In₂O₃ were 5.3% from measured ones in r²SCAN (root mean square, with the stretches' anharmonicity taken out), which just misses our bar of 5%. HSE06's gap of amorphous InGaZnO₄ is 21% under measured ones, and DD-PBE0's and HISS's are 8 to 9% over.", "cell": {"name": "cell 4", "atoms": "Ga24 Zn48 O84", "side_Å": 12.56, "film's_density_g/cm³": 5.14, "defects_per_cm³": "5e+20"}, "table_in_r²SCAN": {"columns": "the O and its metals; and at its lowest minimum, H's distances to that O and to the next in Å, the furthest move of an atom of the film in Å, and the energy. Energies are in eV, over the table's lowest.", "rows": ["72 GaZn3 1.028 1.50 1.0 1.16", "73 Ga3 0.980 2.08 0.5 1.40", "74 Ga2Zn2 0.965 2.21 1.0 1.29", "75 Ga3 0.979 2.04 0.9 0.78", "76 GaZn3 0.977 2.15 0.7 1.22", "77 Ga2Zn2 0.987 1.66 0.4 0.86", "78 GaZn3 1.003 1.71 0.7 1.22", "79 Zn4 0.979 2.03 1.1 0.95", "80 Ga2Zn 0.970 2.60 0.4 1.14", "81 Ga2Zn 0.975 2.27 0.4 1.05", "82 Ga2Zn 1.003 1.79 0.8 1.17", "83 Ga2Zn 0.975 2.32 0.2 1.29", "84 GaZn3 1.002 1.66 0.7 1.01", "85 GaZn3 0.994 1.63 1.0 0.65", "86 Ga2Zn 0.987 1.94 1.5 0.72", "87 GaZn3 1.015 1.65 0.9 0.52", "88 GaZn2 0.971 2.51 0.9 0.81", "89 Zn4 0.971 2.61 1.7 1.16", "90 Ga3 1.012 1.60 1.3 0.13", "91 Ga3 0.989 1.80 0.5 1.61", "92 GaZn2 0.986 1.79 0.7 0.87", "93 Zn4 0.964 2.92 1.6 0.54", "94 Ga2Zn 0.971 2.57 0.4 1.07", "95 GaZn3 0.992 1.85 0.4 0.48", "96 GaZn3 0.997 1.68 0.6 1.14", "97 GaZn3 1.000 1.61 0.6 0.95", "98 GaZn3 0.981 1.92 0.7 0.82", "99 Zn4 0.998 1.69 0.8 1.14", "100 GaZn3 0.975 2.40 0.9 1.01", "101 GaZn3 0.976 1.98 1.0 1.62", "102 Zn4 1.015 1.60 0.7 0.99", "103 GaZn2 0.974 2.00 1.7 0.00", "104 Zn4 0.984 1.78 0.8 0.77", "105 Ga2Zn 0.990 1.69 1.1 1.09", "106 GaZn3 1.015 1.53 0.8 0.90", "107 Ga2Zn 0.999 1.77 0.7 1.38", "108 Ga2Zn 0.976 2.13 0.4 1.10", "109 Ga2Zn2 1.006 1.67 0.5 1.29", "110 Ga2Zn 0.990 1.83 1.1 0.87", "111 Zn4 0.981 1.97 1.1 0.93", "112 GaZn3 1.032 1.52 0.8 0.69", "113 Ga2Zn 0.985 2.05 0.3 1.13", "114 GaZn2 0.976 2.00 1.3 0.88", "115 GaZn3 0.972 2.25 0.8 1.57", "116 GaZn3 0.997 1.73 0.8 0.47", "117 Zn4 0.981 1.90 0.8 0.84", "118 GaZn3 1.024 1.54 0.5 0.92", "119 Zn4 0.986 1.69 0.9 0.77", "120 Zn4 0.984 2.06 2.0 0.72", "121 GaZn2 1.028 1.55 0.7 0.63", "122 GaZn3 0.980 1.82 0.9 0.65", "123 Ga2Zn2 0.979 2.01 1.2 0.60", "124 GaZn2 0.987 1.88 1.0 0.51", "125 Zn4 0.970 2.35 1.5 1.11", "126 Zn3 0.983 1.71 1.3 0.29", "127 Zn3 0.986 1.95 0.6 0.37", "128 Ga2Zn 1.019 1.68 0.5 1.65", "129 GaZn2 0.977 1.91 0.8 0.77", "130 Zn3 0.978 2.05 0.3 0.41", "131 GaZn3 0.971 2.27 0.8 1.03", "132 Ga3Zn 0.975 1.86 0.8 1.00", "133 Ga2Zn 0.982 2.10 0.5 0.96", "134 Zn4 0.982 1.84 1.7 0.69", "135 GaZn2 1.006 1.63 0.6 0.82", "136 Ga2Zn 0.987 1.88 0.5 0.44", "137 GaZn3 0.981 1.87 0.7 0.70", "138 GaZn2 1.022 1.61 1.0 0.56", "139 Zn4 0.986 1.78 0.7 0.39", "140 Ga2Zn 0.984 2.26 0.3 1.56", "141 GaZn3 1.017 1.60 0.9 1.01", "142 Ga2Zn2 1.000 1.72 0.5 1.19", "143 GaZn3 1.022 1.51 1.6 0.46", "144 Ga2Zn 1.046 1.57 0.5 1.29", "145 Ga2Zn 0.975 1.90 0.7 0.79", "146 Ga2Zn 0.975 2.01 0.7 1.08", "147 Ga2Zn 1.016 1.60 0.4 1.16", "148 Zn4 0.991 1.87 1.4 0.74", "149 Zn4 0.979 2.05 0.7 1.00", "150 GaZn2 0.972 2.45 0.2 1.09", "151 GaZn3 1.000 1.72 1.0 1.56", "152 GaZn3 0.978 2.38 1.9 0.82", "153 GaZn2 0.983 2.07 0.5 0.68", "154 Ga2Zn 0.969 2.20 0.3 1.02", "155 GaZn2 1.008 1.75 0.3 0.72"], "mean_eV": 0.91, "standard_deviation_eV": 0.34, "mean_by_metals_eV": {"Zn3": "0.36 at 3 sites", "GaZn2": "0.70 at 12 sites", "Zn4": "0.85 at 15 sites", "GaZn3": "0.94 at 24 sites", "Ga3": "0.98 at 4 sites", "Ga2Zn2": "1.05 at 5 sites", "Ga2Zn": "1.10 at 20 sites"}}, "cell's_gap_eV": {"r²SCAN": 1.69, "HSE06": 2.92, "DD-PBE0": 4.14, "HISS": 3.82, "HSE06, relaxed": 2.95}, "lowest_at_charge_+1": [{"site": "O 103 (GaZn2)", "its_metals_in_the_perfect_film_(and_how_many_O_each_has)": "Ga at 1.87 Å (4 O), Zn at 1.91 Å (4 O), Zn at 2.03 Å (4 O)", "hydrogen_is": "a hydroxyl", "hydrogen": [{"nearest_O_Å": 0.974, "next_O_Å": 1.99, "between_those_O_Å": 2.96, "nearest_O's_metals": "Zn at 1.89 Å (4 O), Zn at 1.98 Å (4 O)", "Bader_charge_e": 0.61}], "H's_wavenumbers_cm⁻¹": [3548, 1034, 606], "film's_change": {"furthest_move": "Ga by 1.71 Å", "move_over_0.5_Å": "1 Ga and 1 Zn", "bonds_broken": "1 Ga–O and 1 Zn–O", "bonds_made": "2 Ga–O and 1 Zn–O"}, "atoms_within_3.5_Å_xyz": "H 0.00 0.00 0.00; O 0.48 0.64 0.56; O -1.16 -1.12 -1.17; Zn 1.15 -0.20 2.12; Zn 1.58 2.15 -0.08; Ga -1.06 0.04 -2.62; Ga -2.81 -1.11 -0.22; O -3.12 0.74 0.08; O 0.55 0.79 -3.12; O 2.51 -1.56 -1.45; O 0.95 -3.12 0.65; O -0.12 -1.50 2.98; Zn 2.02 -0.32 -2.71; Zn 2.65 -2.11 0.34", "formation_energy_eV": {"r²SCAN": -0.97, "HSE06": -0.74, "DD-PBE0": -0.25, "HISS": -0.38, "HSE06, relaxed": -0.72}}, {"site": "O 90 (Ga3)", "its_metals_in_the_perfect_film_(and_how_many_O_each_has)": "Ga at 1.84 Å (4 O), Ga at 1.84 Å (4 O), Ga at 1.96 Å (5 O)", "hydrogen_is": "a hydroxyl", "hydrogen": [{"nearest_O_Å": 1.012, "next_O_Å": 1.6, "between_those_O_Å": 2.61, "nearest_O's_metals": "Ga at 1.86 Å (4 O), Ga at 1.89 Å (4 O)", "Bader_charge_e": 0.64}], "H's_wavenumbers_cm⁻¹": [2788, 1272, 1007], "film's_change": {"furthest_move": "O by 1.34 Å", "move_over_0.5_Å": "5 O and 4 Zn", "bonds_broken": "1 Ga–O and 4 Zn–O", "bonds_made": "6 Zn–O"}, "atoms_within_3.5_Å_xyz": "H 0.00 0.00 0.00; O 0.20 0.59 -0.80; O -0.05 -0.90 1.32; Ga -1.38 0.82 -1.79; Ga 1.88 0.22 -1.52; Zn 1.56 -1.93 0.76; Ga 0.29 0.44 2.55; O -2.57 0.60 -0.46; O 2.18 -1.49 -1.05; O 1.94 1.01 1.85; Zn -1.30 -2.37 1.35; O -1.08 1.70 2.31; O -1.52 -0.60 -2.96; Zn -2.74 1.95 0.79; Ga 2.42 2.37 0.66; O 3.03 1.50 -0.87", "formation_energy_eV": {"r²SCAN": -0.83, "HSE06": -0.63, "DD-PBE0": -0.19, "HISS": -0.49, "HSE06, relaxed": -0.62}}], "lowest_H⁻_at_charge_−1,_from_160_starts": [{"hydrogen_is": "H on metal", "hydrogen": [{"nearest_O_Å": 2.501, "its_metals": "Ga at 1.72 Å (4 O), Zn at 1.73 Å (3 O)", "Bader_charge_e": -0.47}], "H's_wavenumbers_cm⁻¹": [1517, 904, 829], "film's_change": {"furthest_move": "O by 1.35 Å", "move_over_0.5_Å": "5 O, 2 Zn and 1 Ga", "bonds_broken": "2 Ga–O and 4 Zn–O", "bonds_made": "3 Zn–O"}, "atoms_within_3.5_Å_xyz": "H 0.00 0.00 0.00; Ga -0.89 0.89 -1.18; Zn 1.65 -0.52 0.07; O -1.18 -0.75 -2.07; O 0.49 2.33 -0.89; O -0.40 1.91 1.79; Ga 1.17 2.26 0.89; Zn -0.77 -2.15 1.54; O 1.32 -2.15 1.18; O 2.52 1.00 0.86; O -2.51 1.31 -0.34; O 2.12 -1.06 -1.72; Zn 0.53 -1.44 -2.66; O -2.47 -1.82 0.65; Ga -2.06 2.42 1.09; Zn 0.07 0.56 3.31; Zn -2.54 -1.89 -1.29; O -0.43 -3.30 -0.84", "formation_energy_eV": {"r²SCAN": 0.43, "HSE06": 0.24, "DD-PBE0": -0.25, "HISS": -0.14, "HSE06, relaxed": 0.23}}, {"hydrogen_is": "H on metal", "hydrogen": [{"nearest_O_Å": 2.665, "its_metals": "Zn at 1.66 Å (3 O), Zn at 1.67 Å (3 O)", "Bader_charge_e": -0.42}], "H's_wavenumbers_cm⁻¹": [1535, 1194, 537], "film's_change": {"furthest_move": "O by 1.42 Å", "move_over_0.5_Å": "3 O, 2 Zn and 1 Ga", "bonds_broken": "2 Zn–O", "bonds_made": "2 Ga–O and 2 Zn–O"}, "atoms_within_3.5_Å_xyz": "H 0.00 0.00 0.00; Zn 1.03 -1.26 -0.31; Zn 0.78 1.46 -0.20; O -0.14 -2.06 -1.69; O 1.97 1.49 1.32; O -2.25 1.03 1.37; O -0.60 2.78 -0.65; Ga -2.20 2.06 -0.15; O 0.96 -2.66 1.12; O 2.84 -0.95 -0.82; O -0.16 -0.75 3.03; Zn 1.58 0.25 2.71; Zn -2.91 -0.76 0.99; O 1.98 1.83 -1.70; O -1.91 -2.41 1.14; O -2.82 0.95 -1.47; Ga -0.48 -2.43 2.29; Zn -1.30 -3.11 -0.48; Zn -0.84 -1.04 -3.19", "formation_energy_eV": {"r²SCAN": 0.44, "HSE06": 0.27, "DD-PBE0": -0.26, "HISS": -0.15, "HSE06, relaxed": 0.25}}], "level_(+1/−1)_with_H⁻_alone_at_−1,_from_the_conduction_edge_eV": {"r²SCAN": 0.7, "HSE06": 0.49, "DD-PBE0": 0.0, "HISS": 0.17, "HSE06, relaxed": 0.47}, "methods_agree_on_its_sign": false, "lowest_hydroxyls_beside_two_trapped_electrons_at_charge_−1,_from_368_starts": [{"hydrogen_is": "a hydroxyl", "hydrogen": [{"nearest_O_Å": 1.022, "next_O_Å": 1.5, "between_those_O_Å": 2.52, "nearest_O's_metals": "Zn at 1.93 Å (4 O), Zn at 1.97 Å (4 O), Zn at 2.10 Å (3 O)", "Bader_charge_e": 0.63}], "trapped_electrons": {"of_the_highest_filled_level": "Zn with 3 O has 25% (and gains 0.65 e), Zn with 3 O has 22% (and gains 0.46 e)", "closest_of_those_metals": "Zn–Zn at 2.36 Å, against 3.54 in the perfect film"}, "H's_wavenumbers_cm⁻¹": [2574, 1210, 1167], "film's_change": {"furthest_move": "Zn by 1.40 Å", "move_over_0.5_Å": "2 Zn and 2 O", "bonds_broken": "4 Zn–O", "bonds_made": "1 Zn–O"}, "atoms_within_3.5_Å_xyz": "H 0.00 0.00 0.00; O 0.24 0.67 0.74; O -0.31 -0.97 -1.10; Zn 1.33 -0.35 -2.03; Zn 0.57 -0.30 2.42; Zn -1.31 2.08 0.54; Zn 1.92 1.57 0.44; Zn 0.59 -2.53 -0.24; Ga -1.90 -0.37 -1.82; O -2.31 1.24 -0.99; O 1.85 1.42 -1.59; O 0.76 -2.15 1.86; O 2.30 -1.84 -0.95", "formation_energy_eV": {"r²SCAN": 0.51, "HSE06": 0.3, "DD-PBE0": -0.15, "HISS": 0.06, "HSE06, relaxed": 0.28}, "notes": ["Here, in r²SCAN, the highest filled level lies over the conduction edge or within 0.3 eV of it, so in a larger cell the band may take its electrons."]}, {"hydrogen_is": "a hydroxyl", "hydrogen": [{"nearest_O_Å": 1.038, "next_O_Å": 1.42, "between_those_O_Å": 2.46, "nearest_O's_metals": "Zn at 1.92 Å (4 O), Zn at 2.01 Å (4 O), Zn at 2.09 Å (5 O)", "Bader_charge_e": 0.62}], "trapped_electrons": {"of_the_highest_filled_level": "Ga with 3 O has 22% (and gains 0.78 e), Zn with 3 O has 17% (and gains 0.43 e)", "closest_of_those_metals": "Ga–Zn at 2.41 Å, against 2.83 in the perfect film"}, "H's_wavenumbers_cm⁻¹": [2323, 1390, 1111], "film's_change": {"furthest_move": "O by 3.15 Å", "move_over_0.5_Å": "11 O and 9 Zn", "bonds_broken": "2 Ga–O and 7 Zn–O", "bonds_made": "2 Ga–O and 6 Zn–O"}, "atoms_within_3.5_Å_xyz": "H 0.00 0.00 0.00; O -0.55 0.81 0.34; O 0.77 -1.09 -0.46; Zn 1.02 1.67 1.04; Zn -2.32 -0.26 0.63; Zn -0.33 -1.06 -2.16; Zn -0.36 -2.50 0.32; Zn -1.51 1.75 -1.15; Ga 2.54 -0.71 -0.32; O -1.81 -1.82 -0.86; O 2.78 0.99 0.48; O -1.13 0.66 -2.70; O 0.01 -2.06 2.22; O -1.96 -0.04 2.71; O 1.52 0.76 2.99; O -3.24 1.08 -0.47; Zn 0.08 -0.54 3.41", "formation_energy_eV": {"r²SCAN": 0.49, "HSE06": 0.27, "DD-PBE0": -0.25, "HISS": -0.17, "HSE06, relaxed": 0.25}, "notes": ["The film doesn't go back once this form is undone, but in r²SCAN stays 1.15 eV over where it began, which could hide a gain of its own."]}, {"hydrogen_is": "a hydroxyl", "hydrogen": [{"nearest_O_Å": 0.968, "next_O_Å": 2.3, "between_those_O_Å": 2.95, "nearest_O's_metals": "Zn at 2.05 Å (4 O), Zn at 2.09 Å (4 O)", "Bader_charge_e": 0.57}], "trapped_electrons": {"of_the_highest_filled_level": "Zn with 2 O has 25% (and gains 0.64 e), Zn with 3 O has 19% (and gains 0.41 e)", "closest_of_those_metals": "Zn–Zn at 2.34 Å, against 2.92 in the perfect film"}, "H's_wavenumbers_cm⁻¹": [3705, 978, 417], "film's_change": {"furthest_move": "O by 1.70 Å", "move_over_0.5_Å": "3 O and 7 Zn", "bonds_broken": "6 Zn–O", "bonds_made": "4 Zn–O"}, "atoms_within_3.5_Å_xyz": "H 0.00 0.00 0.00; O 0.57 0.21 0.75; O -2.27 0.35 -0.04; Zn 1.81 -1.41 0.98; Zn 0.23 2.19 1.31; Ga -1.77 1.69 -1.20; Ga -2.10 0.39 1.87; O -0.83 -2.76 -0.36; O -0.98 0.88 -2.61; Zn -0.80 -2.50 1.55; O -0.83 2.96 -0.22; O -1.58 -1.16 2.66; Zn 3.16 1.19 -0.10; O -1.28 1.86 2.59", "formation_energy_eV": {"r²SCAN": 0.57, "HSE06": 0.33, "DD-PBE0": -0.1, "HISS": 0.17, "HSE06, relaxed": 0.3}}], "that_level_with_the_lower_of_H⁻_and_a_hydroxyl_beside_two_trapped_electrons_eV": {"r²SCAN": 0.7, "HSE06": 0.49, "DD-PBE0": 0.0, "HISS": 0.16, "HSE06, relaxed": 0.47}, "methods_agree_on_that_one's_sign": false, "notes": ["The defect was undone at 37 minima of charge +1, and the film gained under 0.05 eV at each."], "run_times": ["rough r²SCAN relaxations of a search, in our DFT code, 48 runs (157 atoms): 15 to 57 s each on one H200.", "rough r²SCAN relaxations of a search, in our DFT code (157 atoms): 27 s on one H100.", "r²SCAN single points at the search's sites, with the search for lower states, in our DFT code, 4 runs (157 atoms): 52 to 113 s each on one H100.", "rough r²SCAN relaxations of a search, in our DFT code, 119 runs (156 to 157 atoms): 64 to 2,582 s each on 4 vCPUs (AMD EPYC, Intel Xeon).", "r²SCAN relaxation and single point, in our DFT code, 11 runs (156 to 157 atoms): 133 to 750 s each on 8 vCPUs (AMD EPYC, Intel Xeon).", "single points in HSE06, DD-PBE0, HISS, with the search for lower states, in our DFT code, 17 runs (156 to 157 atoms): 38 to 53 s each on one H100.", "HSE06 relaxation and single point, in our DFT code, 7 runs (156 to 157 atoms): 20 to 28 s each on one H100.", "single points in r²SCAN, HSE06, DD-PBE0, HISS, with the search for lower states, in our DFT code (156 atoms): 116 s on one H100.", "single points in HSE06, with the search for lower states, in our DFT code (156 atoms): 33 s on one H100.", "the whole cell's rough r²SCAN force constants, by finite differences, in our DFT code, 14 runs (157 atoms): 111 to 180 s each on one H100.", "r²SCAN saddle search and single point, in our DFT code, 10 runs (157 atoms): 165 to 351 s each on 8 vCPUs (AMD EPYC, Intel Xeon).", "HSE06 saddle search and single point, in our DFT code, 10 runs (157 atoms): 23 to 54 s each on one H100.", "the molecule H₂ in each method, in our DFT code (2 atoms): 42 s on one H200.", "r²SCAN force constants by finite differences, in our DFT code, 9 runs (157 atoms): 141 to 879 s each on 8 vCPUs (AMD EPYC, Intel Xeon).", "single points in HSE06, DD-PBE0, HISS, with the search for lower states, in our DFT code, 3 runs (157 atoms): 599 to 1,341 s each on 16 vCPUs (AMD EPYC, Intel Xeon).", "HSE06 relaxation and single point, in our DFT code, 3 runs (157 atoms): 386 to 1,224 s each on 16 vCPUs (AMD EPYC, Intel Xeon)."]}